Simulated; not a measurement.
{"formula": "Ba2In2As2P", "space_group": "C2/m", "property": "relaxed structure and formation energy", "method": {"name": "r²SCAN+rVV10", "program": "dft"}, "notes": ["A learned potential took the relaxation's first steps, and DFT finished it. No distortion of lower symmetry was looked for, except any that an order of spins or orbitals brings, so the crystal may be unstable against one.", "The hull is built from a list of measured and predicted phases of these elements, in the same method. Most of those were relaxed by a learned potential and then loosely by DFT, which in a few left the potential's cell as it was.", "The states at the Fermi level are averaged over about 0.1 eV.", "The formation energy is relative to bcc Ba, fcc In, grey As and black P (measured enthalpies usually start from red P or else from white P, which lies higher).", "Our list of phases has no other structure of this formula, so none was compared."], "structure": {"cell": {"a": 15.055, "b": 4.392, "c": 6.699, "beta": 104.55}, "sites": [["Ba", "4i", 0.3492, 0, 0.8021], ["In", "4i", 0.0744, 0, 0.6931], ["As", "4i", 0.324, 0, 0.2901], ["P", "2a", 0, 0, 0]], "relaxed_in": "r²SCAN+rVV10", "before_relaxation": {"source": "a calculated one from the Alexandria database", "space_group": "C2/m", "cell": {"a": 15.277, "b": 4.455, "c": 6.786, "beta": 104.82}, "sites": [["Ba", "4i", 0.3499, 0, 0.8059], ["In", "4i", 0.0747, 0, 0.6935], ["As", "4i", 0.3237, 0, 0.2915], ["P", "2a", 0, 0, 0]]}}, "values": {"formation_energy_eV_per_atom": -0.901, "energy_above_hull_meV_per_atom": 70, "cohesive_energy_eV_per_atom": 3.67, "band_gap_eV": 0.0, "states_at_fermi_level_per_eV_per_atom": 0.34, "unenhanced_sommerfeld_coefficient_mJ_per_K2_per_mol_of_atoms": 0.8, "density_g_per_cm3": 5.31, "volume_Å3_per_atom": 30.63, "magnetic_order": "none", "dimensions_of_bonding": 3, "is_polar": false, "nearest_neighbours_Å": {"In–P": 2.58, "In–As": 2.66, "Ba–P": 3.2}, "neighbours": {"Ba": "2 P at 3.20 Å and 4 As (3 at 3.35 and 1 at 3.38 Å) [BaP₂As₄ octahedron, angles 81 to 108°]", "In": "1 P at 2.58 Å, 2 As at 2.66 Å and 1 In at 2.97 Å [InPAs₂, with angles of 109 and 111°]", "As": "2 In at 2.66 Å (111° apart) and 4 Ba (3 at 3.35 and 1 at 3.38 Å)", "P": "2 In at 2.58 Å (180° apart) and 4 Ba at 3.20 Å"}, "shortest_distances_of_other_pairs_Å": {"Ba–In": 3.95}, "lowest_mixture_of_other_formulas": [{"formula": "Ba3In2As4", "space_group": "C2/c", "share_of_atoms": 0.643, "formation_energy_eV_per_atom": -1.081, "structure_is_by_analogy": true}, {"formula": "BaIn2P2", "space_group": "P2_1/m", "share_of_atoms": 0.357, "formation_energy_eV_per_atom": -0.771, "structure_is_from": "the Materials Project"}], "energy_above_that_mixture_meV_per_atom": 70}, "notes_on_the_results": {"notes": ["Through its 4 As and 2 P, Ba shares edges with 7 Ba and 3 In, and corners with 4 Ba (Ba–P/As–Ba 168 to 180°) and 6 In. Through its 2 As and 1 P, In shares edges with 3 Ba, and corners with 6 Ba and 3 In (In–As/P–In 111 to 180°).", "No moments survive from a start with parallel spins."], "on_the_method": {"known_error": "On compounds with a large volume per atom in our tests, it missed measured formation enthalpies by 0.06 eV per atom and volumes by 1.7% on average. Its competing phases and elements may have used any of our builds. Put on one zero, their energies agreed within 0.13 meV per atom in nine of ten, but about one magnetic run in fifty ended in another state."}}, "run_times": {"relaxation_and_ground_state": ["The learned potential PET-MAD, first guess at the structure, which DFT may not use (7 atoms): 10 s on 4 vCPUs (AMD EPYC).", "r²SCAN+rVV10 single point, 2 runs (7 atoms): 11 s (160 k-points, light settings) and 16 s (48 k-points, spin-polarised) on 4 vCPUs (AMD EPYC).", "r²SCAN+rVV10 single point, 2 runs (7 atoms): 8 s (432 k-points) and 8 s (160 k-points, spin-polarised, light settings) on 16 vCPUs (AMD EPYC).", "r²SCAN+rVV10 relaxation (7 atoms, 200 k-points, 6 steps): 8 s on 16 vCPUs (AMD EPYC).", "r²SCAN+rVV10 single point with band energies (7 atoms, 225 k-points, bands at 282 k-points): 12 s on 16 vCPUs (AMD EPYC).", "Together these used 12 vCPU-minutes."]}}